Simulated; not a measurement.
{"formula": "PbVO2(SeO3)F", "space_group": "Pbca", "property": "relaxed structure and ground state", "method": {"name": "revPBE+D3", "program": "dft", "in_general": "The crystal is relaxed with density functional theory in a plane-wave PAW code, using revPBE+D3, with spin. That is revPBE, a GGA functional, with the D3(BJ) correction for dispersion forces. DFT starts from a learned potential's guess (PET-MAD or PET-OMat) where that lies near the starting structure, and from the starting structure too where the guess goes far. A few collinear magnetic orders are tried wherever a moment survives, and the relaxation keeps the starting symmetry unless such an order lowers it. All this is at 0 K, for perfectly ordered crystals, without zero-point energy, spin–orbit coupling or a Hubbard U.", "caveats": ["Spin–orbit coupling, which is left out, may narrow this gap. In our tests on 186 insulators with lead, pooled over methods from PBE and r²SCAN to hybrids and G₀W₀, it took 0.3 eV off the gap in the median, and up to 1.4."]}, "structure": {"cell": {"a": 8.175, "b": 13.107, "c": 9.914}, "sites": [["Pb", "8c", 0.1403, 0.1734, 0.2362], ["V", "8c", 0.0846, 0.5959, 0.9479], ["Se", "8c", 0.173, 0.59, 0.5538], ["O", "8c", 0.0467, 0.016, 0.3714], ["O", "8c", 0.132, 0.6093, 0.3887], ["O", "8c", 0.1362, 0.1523, 0.5696], ["O", "8c", 0.1832, 0.6648, 0.8381], ["O", "8c", 0.2294, 0.0403, 0.0559], ["F", "8c", 0.0977, 0.7027, 0.0992]], "relaxed_in": "revPBE+D3", "starting_structure": "a measured one from the Crystallography Open Database", "before_relaxation": {"space_group": "Pbca", "cell": {"a": 8.147, "b": 13.026, "c": 9.812}, "sites": [["Pb", "8c", 0.142, 0.1733, 0.2343], ["V", "8c", 0.0827, 0.5972, 0.9502], ["Se", "8c", 0.1724, 0.5891, 0.55], ["O", "8c", 0.0449, 0.0155, 0.3717], ["O", "8c", 0.1336, 0.6076, 0.3845], ["O", "8c", 0.1411, 0.152, 0.5681], ["O", "8c", 0.1766, 0.6664, 0.8364], ["O", "8c", 0.2279, 0.04, 0.054], ["F", "8c", 0.0977, 0.7014, 0.0997]]}}, "values": {"volume_Å3_per_atom": 14.75, "density_g_per_cm3": 5.45, "formation_energy_eV_per_atom": -1.615, "band_gap_eV": 2.74, "least_direct_gap_eV": 2.74, "magnetic_order": "none"}, "measured": ["Measured at an unlisted temperature: a = 8.147 Å, b = 13.026 Å and c = 9.812 Å (Cao et al., Inorganic Chemistry, 2014; COD 4340647). The relaxed volume is 2.0% larger. In the measured cell, the relaxed fractional coordinates put every atom within 0.06 Å of its measured place."], "notes_on_the_results": {"notes": ["Relaxed PbVO₂(SeO₃)F: space group Pbca, 72 atoms in the primitive cell, 14.75 Å³ per atom, 5.45 g/cm³", "Neighbours: Pb has 6 O at 2.54 to 2.82 Å and 2 F at 2.57 Å [1 more O at 3.32 Å]. V has 5 O (2 at 1.63 to 1.68, 2 at 1.96 to 2.00 and 1 at 2.34 Å, the nearest two 106° apart) and 1 F at 2.05 Å [VO₅F octahedron, uneven bonds, angles 77 to 106°]. Se has 3 O (1 at 1.69 and 2 at 1.77 Å) [SeO₃ trigonal pyramid]. O1 has 2 V at 1.68 and 2.34 Å (97° apart) and 1 Pb at 2.58 Å. O2 has 1 Se at 1.69 Å and 2 Pb at 2.54 and 2.68 Å. O3 and O5 have 1 Se at 1.77 Å, 1 V at 1.96 to 2.00 Å (Se–O–V 123 to 129°) and 1 Pb at 2.60 to 2.82 Å. O4 has 1 V at 1.63 Å and 1 Pb at 2.76 Å (V–O–Pb 159°). F has 1 V at 2.05 Å and 2 Pb at 2.57 Å. The shortest V–V distance is 3.05 Å and Pb–V 3.77 Å.", "Formation energy: −1.615 eV per atom, from fcc Pb (space group Fm-3m), bcc V (space group Im-3m), trigonal Se (space group P3_121), O₂ molecules and F₂ molecules.", "Magnetism: no moments survive from a start with parallel spins.", "Band gap (revPBE+D3): 2.74 eV, direct, at Γ. The conduction bands are as low at a point near k = (0, 0, 0.33), to within 0.01 eV. Spin–orbit coupling, which is left out, may narrow this gap. In our tests on 186 insulators with lead, pooled over methods from PBE and r²SCAN to hybrids and G₀W₀, it took 0.3 eV off the gap in the median, and up to 1.4. Here k is in the reciprocal axes of the conventional cell."]}, "run_times": {"this_calculation": ["The learned potential PET-OMat, first guess at the structure, which DFT may not use (72 atoms): 13 s on 4 vCPUs (Intel Xeon).", "revPBE+D3 single point (72 atoms, 12 k-points, spin-polarised): 34 s on 16 vCPUs (Intel Xeon).", "revPBE+D3 relaxation, 2 runs (72 atoms): 44 s (12 k-points, 10 steps) and 72 s (54 k-points, 3 steps) on 16 vCPUs (Intel Xeon).", "revPBE+D3 single point with band energies, 2 runs (72 atoms, 12 k-points): 33 s (bands at 11 k-points) and 64 s (bands at 48 k-points) on 16 vCPUs (Intel Xeon).", "s-dftd3, D3 dispersion energies at several volumes (72 atoms): 1 s on 4 vCPUs (AMD EPYC).", "Together these used 67 vCPU-minutes."]}}